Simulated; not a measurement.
{"formula": "RbBrCl4", "space_group": "P-1", "property": "relaxed structure and formation energy", "method": {"name": "r²SCAN+rVV10", "program": "dft"}, "notes": ["The hull is built from a list of measured and predicted phases of these elements, in the same method. Most of those were relaxed by a learned potential and then loosely by DFT, which in a few left the potential's cell as it was.", "A label such as Cl1 counts that element's sites, in the structure's order.", "The formation energy is relative to bcc Rb, solid Br₂ and Cl₂ molecules.", "The gap of a halide in r²SCAN+rVV10 is typically 25 to 35% too narrow, by our tests."], "caution": "Some of these results are doubtful; see the notes after them.", "structure": {"cell": {"a": 5.731, "b": 7.871, "c": 9.378, "alpha": 62.98, "beta": 80.16, "gamma": 87.53}, "sites": [["Rb", "2i", 0.1906, 0.4426, 0.2244], ["Br", "2i", 0.2874, 0.0186, 0.8635], ["Cl", "2i", -0.0458, 0.187, 0.6725], ["Cl", "2i", 0.2872, 0.6458, 0.4778], ["Cl", "2i", 0.2882, 0.7388, 0.8227], ["Cl", "2i", 0.2896, 0.3003, 0.8997]], "relaxed_in": "r²SCAN+rVV10", "before_relaxation": {"source": "a calculated one from the Alexandria database", "space_group": "P-1", "cell": {"a": 6.375, "b": 8.088, "c": 9.849, "alpha": 70.9, "beta": 76.5, "gamma": 82.1}, "sites": [["Rb", "2i", 0.1869, 0.4541, 0.2237], ["Br", "2i", 0.295, 0.0386, 0.8357], ["Cl", "2i", 0.0208, 0.1821, 0.6655], ["Cl", "2i", 0.2095, 0.6879, 0.4746], ["Cl", "2i", 0.2893, 0.7387, 0.8536], ["Cl", "2i", 0.2953, 0.4315, 0.876]]}}, "values": {"formation_energy_eV_per_atom": -0.898, "energy_above_hull_meV_per_atom": 22, "cohesive_energy_eV_per_atom": 2.16, "band_gap_eV": 2.15, "gap_is_direct": false, "least_direct_gap_eV": 2.16, "density_g_per_cm3": 2.75, "volume_Å3_per_atom": 30.92, "magnetic_order": "none", "dimensions_of_bonding": 3, "is_polar": false, "nearest_neighbours_Å": {"Cl–Cl": 2.11, "Br–Cl": 2.39, "Rb–Cl": 3.3}, "neighbours": {"Rb": "10 Cl at 3.30 to 3.76 Å [1 more Cl at 4.26 Å]", "Br": "3 Cl (1 at 2.39, 1 at 2.40 and 1 at 2.72 Å, the nearest two 179° apart)", "Cl1": "1 Cl at 2.11 Å, 1 Br at 2.72 Å (Cl–Cl–Br 172°) and 2 Rb at 3.49 and 3.76 Å", "Cl2": "1 Cl at 2.11 Å and 2 Rb at 3.40 and 3.53 Å", "Cl3": "1 Br at 2.40 Å and 3 Rb (1 at 3.30, 1 at 3.33 and 1 at 3.37 Å)", "Cl4": "1 Br at 2.39 Å and 3 Rb (2 at 3.39 and 1 at 3.65 Å)"}, "lowest_mixture_of_other_formulas": [{"formula": "RbBrCl2", "space_group": "Pa-3", "share_of_atoms": 0.667, "formation_energy_eV_per_atom": -1.278, "structure_is_from": "our own calculations"}, {"formula": "Cl2", "space_group": "Cmce", "share_of_atoms": 0.333, "formation_energy_eV_per_atom": -0.207, "structure_is_from": "the Materials Project"}], "energy_above_that_mixture_meV_per_atom": 22}, "notes_on_the_results": {"notes": ["DFT reaches this structure both by itself and after a learned potential has taken the relaxation's first steps. No distortion of lower symmetry was looked for, except any that an order of spins or orbitals brings, so the crystal may be unstable against one.", "The crystal's relaxation moved far from the starting structure.", "No moments survive from a start with parallel spins.", "The band gap is indirect, from a point near k = (0.14, −0.36, 0.14) to the zone-boundary point k = (0.5, 0.5, 0.5). The least direct gap lies at the zone-boundary point k = (0.5, 0.5, 0.5). Here k is in the reciprocal axes of the conventional cell."], "on_the_method": {"known_error": "On compounds with a large volume per atom in our tests, it missed measured formation enthalpies by 0.06 eV per atom and volumes by 1.7% on average. Its competing phases and elements may have used any of our builds. Put on one zero, their energies agreed within 0.13 meV per atom in nine of ten, but about one magnetic run in fifty ended in another state."}}, "run_times": {"relaxation_and_ground_state": ["The learned potential PET-MAD, first guess at the structure, which DFT may not use (12 atoms): 12 s on 4 vCPUs (AMD EPYC).", "r²SCAN+rVV10 single point, 3 runs (12 atoms): from 5 s (24 k-points, spin-polarised) to 18 s (112 k-points) on 16 vCPUs, summing to 33 s.", "r²SCAN+rVV10 relaxation, 3 runs (12 atoms): from 6 s (24 k-points, 2 steps) to 23 s (18 k-points, 19 steps) on 16 vCPUs (Intel Xeon), summing to 44 s.", "r²SCAN+rVV10 single point with band energies, 2 runs (12 atoms, 30 k-points): 11 s (bands at 114 k-points) and 11 s (bands at 38 k-points) on 16 vCPUs (Intel Xeon).", "Together these used 27 vCPU-minutes."]}}